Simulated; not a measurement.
{"formula": "CoFeP2O7", "space_group": "P1", "property": "refractive index and optical absorption", "method": {"name": "r²SCAN+U by independent particles, moved to HSE06's gap, without excitons, local fields, phonons or spin–orbit coupling", "program": "dft", "known_error": "We have no test on magnets, and in our tests on 54 other crystals with direct gaps over 1.2 eV, it missed the refractive index measured below the gap by 3% on average."}, "notes": ["In a magnet one shift for all transitions is crude, and those within an ion's own shell, which colour many such crystals, are missing.", "The onsets share the error of HSE06's gap. In our tests on 44 magnetic insulators of 3d metals, HSE06 missed the measured gap, mostly an edge of absorption, by 0.7 eV on average, and was usually too wide.", "The remaining notes are on the crystal's structure and ground state.", "In our tests on oxides, the gap in r²SCAN with a U missed measured ones by 0.5 eV on average, and was about as often too wide as too narrow.", "r²SCAN+U can choose the wrong magnetic order, or give one to a crystal that really has none."], "values": {"refractive_index_at_long_wavelengths": 1.73, "electronic_permittivity": 2.99, "refractive_index_at_589_nm": 1.75, "refractive_index_at_589_nm_by_polarisation": {"at 27° from a": 1.73, "at 32° from c": 1.75, "at 24° from b": 1.77}, "birefringence_at_long_wavelengths": 0.031, "birefringence_at_589_nm": 0.035, "abbe_number": 55, "onset_of_direct_absorption_at_1_per_μm_eV": 3.76, "onset_above_band_gap_eV": 0.04, "onset_of_direct_absorption_at_10_per_μm_eV": 6.57, "direct_absorption_at_589_nm_per_μm": 0, "efficiency_of_an_ideal_solar_cell_0.5_μm_thick_by_direct_absorption_percent": 0.2}, "structure": {"cell": {"a": 4.496, "b": 5.243, "c": 5.432, "alpha": 103.83, "beta": 97.75, "gamma": 98.6}, "sites": [["Co", "1a", 0, 0, 0], ["Fe", "1a", 0.0317, 0.369, 0.6108], ["P", "1a", 0.4172, 0.8991, 0.5319], ["P", "1a", 0.6012, 0.4642, 0.1043], ["O", "1a", 0.2368, 0.0551, 0.3836], ["O", "1a", 0.224, 0.7646, 0.6942], ["O", "1a", 0.2988, 0.3052, 0.9403], ["O", "1a", 0.5021, 0.6556, 0.3393], ["O", "1a", 0.7235, 0.065, 0.6831], ["O", "1a", 0.7804, 0.6278, 0.9597], ["O", "1a", 0.7908, 0.2941, 0.2272]], "relaxed_in": "r²SCAN+U (U = 2.3 eV on Co and 2.5 eV on Fe)", "starting_structure": "a calculated one from the Open Quantum Materials Database"}, "ground_state": {"method": "r²SCAN+U", "program": "dft", "energy_above_hull_meV_per_atom": 5, "magnetic_order": "antiferromagnetic"}, "notes_on_the_results": {"notes": ["Every transition is moved up by 0.89 eV, which makes the least direct gap 3.76 eV, as in HSE06. The band gap in HSE06 is 3.72 eV, and without phonons nothing is absorbed between the two.", "The transition across r²SCAN+U's least direct gap is forbidden or nearly so: its Kane energy 2|p|²/m is under 0.01 eV. No transition at that point up to 3.0 eV higher has a mean Kane energy of 1 eV.", "Some polarisation reaches 1 per μm at 3.76 eV, and each has done so by 4.76 eV. But they don't all reach it at once until 5.59 eV."]}, "run_times": {"this_property": ["HSE06 single point with band energies (22 atoms, 32 k-points, bands at 6 k-points, spin-polarised): 1.9 min on 16 vCPUs (AMD EPYC).", "r²SCAN+U single point with independent-particle optics, 2 runs (22 atoms, 180 k-points, spin-polarised): 2.6 min (1 k-point for the optics, 53 empty bands) and 16 min (77 empty bands) on 16 vCPUs (AMD EPYC).", "Together these used 5.5 vCPU-hours."]}}